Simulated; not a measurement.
{"material": "amorphous Zr₅₅Ir₃₇Ni₈", "family": "amorphous metals", "design": {"base": "Zr", "second": "Ir", "second_percent": 37, "third": "Ni", "third_percent": 8, "fourth": null, "fourth_percent": 0}, "nominal_atomic_percent": {"Ir": 37.0, "Ni": 8.0, "Zr": 55.0}, "method": "The learned potential PET-MAD-S 1.6 cooled 6 melts of about 100 atoms (starting temperature 2500 to 2800 K) at 20 to 22 K/ps, with its pressure corrected to DFT's, to 45% of their starting temperature, and then to 300 K in a few ps. r²SCAN then relaxed each glass's atoms and volume at 0 K. So fast a quench leaves more disorder than a real glass has, and the composition may really crystallise or unmix. VASP then calculated the cells in r²SCAN at one k-point, without spin. A cell counts as relaxed if no force is over 0.15 eV/Å. A learned potential proposes how the ions follow a strain, and directions in which it slides are pinned. That can leave one cell's modulus a fifth too high. The moduli are Voigt's averages, an upper bound. Neighbours are counted within the mean of their solid-angle shells, and their means are over the atoms. The mean bond length averages each kind of bond's median. In the list of neighbours alone, the pairs of Zr with any metal are instead counted up to the first minimum in each pair's radial distribution function, pooled over our metallic glasses: 3.94 Å for Ir–Zr, 3.74 Å for Ni–Zr and 4.18 Å for Zr–Zr. Those minima are broad, and cutoffs that were 0.1 Å shorter would lower the count around Zr by 2%. The longest of those pairs needn't touch. The solid-angle shells leave out a large atom's furthest neighbours, so the mean coordination number is under this list's average of 13.0, and the mean bond length is shorter than it would be over this list's pairs. Counts up to those minima weren't in the check against measurements. The formation energy is from the elements' crystals and molecules, whose runs had their own cutoff and k-meshes, with no correction.", "check_against_measurements": {"summary": "Against measurements on amorphous metals, this method's mean error, and its root-mean-square error in a change, were: density 3% high and 9% (31 cases); Young's modulus 9% low and 17% (58 cases, and 2 with no value). Over amorphous materials of all sorts, they were 1% high and 2% for 50 bond lengths, and 1% high and 13% for 53 coordination numbers. No formation energy or thermal conductivity was compared. Magnetisations were compared almost only for alloys rich in Fe, Co and Ni. The spins start parallel, so a dilute alloy can keep a moment here and really be no ferromagnet, as Co₄₅Y₅₅ did, with 0.12 T.", "properties": {"density": {"bar": "missed, with an error in a change of 9%, against a bar of 5.5% and 80% for predicting no change", "least_change_taken_as_resolved": "10%"}, "Young's modulus": {"bar": "missed, with an error in a change of 17% (20% among films), against a bar of 11% and 81% for predicting no change", "least_change_taken_as_resolved": "22%"}}}, "density_g_per_cm3": {"mean": 11.061, "standard_error": 0.028, "cells": 6}, "youngs_modulus_gpa": null, "mean_coordination": {"mean": 12.053, "standard_error": 0.047, "cells": 6}, "mean_bond_length_angstrom": {"mean": 2.997, "standard_error": 0.003, "cells": 6}, "formation_energy_ev_per_atom": {"mean": -0.706, "standard_error": 0.005, "cells": 6}, "reuss_lower_bound_on_youngs_modulus_gpa": null, "neighbours": {"Ir": {"Ir": {"number": 2.171, "median_distance_angstrom": 2.931}, "Ni": {"number": 0.541, "median_distance_angstrom": 2.747}, "Zr": {"number": 7.928, "median_distance_angstrom": 2.822}}, "Ni": {"Ir": {"number": 2.5, "median_distance_angstrom": 2.747}, "Ni": {"number": 0.75, "median_distance_angstrom": 2.534}, "Zr": {"number": 6.896, "median_distance_angstrom": 2.773}}, "Zr": {"Ir": {"number": 5.333, "median_distance_angstrom": 2.822}, "Ni": {"number": 1.003, "median_distance_angstrom": 2.773}, "Zr": {"number": 8.709, "median_distance_angstrom": 3.403}}}, "notes_on_the_results": {"why_null": "Values of youngs_modulus_gpa and reuss_lower_bound_on_youngs_modulus_gpa that aren't known to be sound are left out."}, "run_times": ["melt and quench on the learned potential PET-MAD-S 1.6 (with VASP's single points, to correct its pressure), 6 runs (98 to 102 atoms): 6,933 to 7,252 s each on 4 vCPUs (AMD EPYC).", "r²SCAN relaxation in VASP, 6 runs (98 to 102 atoms): 2,337 to 4,468 s each on 16 vCPUs (AMD EPYC, Intel Xeon).", "r²SCAN elastic constants in VASP, 6 runs (98 to 102 atoms): 1,932 to 3,730 s each on 16 vCPUs (AMD EPYC, Intel Xeon)."]}